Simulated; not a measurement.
{"formula": "ZnIn2Ga8", "space_group": "P4/mmm", "property": "orbital make-up of the electronic states", "method": {"name": "r²SCAN, with Löwdin's projections of the states", "program": "our DFT code", "known_error": "In our tests on 61 crystals, our DFT code and VASP agreed within 0.05 eV on a centre and 1 point on a share nine times in ten, but another choice of orbitals often changes a share by 10 to 60% of itself, and typically moves a centre by 0.1 eV, or by 0.3 for an early metal's d and 0.7 for a metal's p."}, "notes": ["Our DFT code projects the states on free atoms' orbitals, made orthogonal by Löwdin's method, and our own script averages over energy, so counts and shares are approximate.", "A shell's centre is the mean energy of the middle 80% of its filled states, over all its element's atoms, and its marks are the means around their 10% and 90% points. Its count includes its share of the bonds, so a formally empty shell has one too.", "In our tests against measurement (in arXiv:1505.05245 and arXiv:2007.11150), r²SCAN put the d states of Zn and Cd 1.6 to 3.2 eV too high.", "Energies are from the Fermi level, and states are counted down to −17 eV. A shell may have gaps between its marks, so its centre is a mean and needn't be a level. Weight in a distant band can pull a mark far out, and the centre too.", "Densities of states are of both spins, and are converged to about 5%, except beside narrow peaks and in dips. Those at the Fermi level are averaged over about 0.1 eV, so beside a steep edge they take in its tail.", "The rest of the states lies in shells that aren't named, such as most elements' outer s, or in no orbital, as between the atoms. Most metals' empty p shells aren't projected on, so their neighbours' counts and shares take in part of that weight.", "These states are calculated without spin–orbit coupling, which would split In 5p."], "caution": "The crystal's structure or ground state is in some doubt; see the notes after the results.", "values": {"filled_shells": {"Zn 3d": {"electrons_per_atom": 9.9, "centre_eV": -7.99, "lower_mark_eV": -8.3, "upper_mark_eV": -7.6}, "In 5s": {"electrons_per_atom": 1.2, "centre_eV": -4.54, "lower_mark_eV": -8.7, "upper_mark_eV": -1.0}, "In 5p": {"electrons_per_atom": 1.6, "centre_eV": -3.86, "lower_mark_eV": -9.0, "upper_mark_eV": -0.6}, "Ga 4s": {"electrons_per_atom": 1.2, "centre_eV": -5.69, "lower_mark_eV": -9.9, "upper_mark_eV": -1.4}, "Ga 4p": {"electrons_per_atom": 2.0, "centre_eV": -3.88, "lower_mark_eV": -8.8, "upper_mark_eV": -0.6}}, "states_at_the_fermi_level_per_eV_per_atom": 0.37, "mean_states_per_eV_per_atom_in_ranges_from_the_fermi_level": {"−1.5 to 0 eV": 0.39, "−0.3 to 0 eV": 0.37, "0 to 0.3 eV": 0.36, "0 to 1.5 eV": 0.37}, "shares_at_the_fermi_level_percent": {"Ga 4p": 58, "Ga 4s": 17, "In 5p": 14, "In 5s": 6, "the rest": 4}, "states_at_the_fermi_level_per_eV_per_atom_of_its_element": {"Zn 3d": 0.016, "In 5s": 0.12, "In 5p": 0.29, "Ga 4s": 0.088, "Ga 4p": 0.3}}, "structure": {"cell": {"a": 3.941, "c": 14.119}, "sites": [["Zn", "1a", 0, 0, 0], ["In", "2g", 0, 0, 0.3337], ["Ga", "2e", 0, 0.5, 0.5], ["Ga", "2h", 0.5, 0.5, 0.2559], ["Ga", "4i", 0, 0.5, 0.1211]], "relaxed_in": "r²SCAN", "starting_structure": "a calculated one from the Alexandria database"}, "ground_state": {"method": "r²SCAN", "program": "our DFT code", "energy_above_hull_meV_per_atom": 103, "magnetic_order": "none"}, "notes_on_the_results": {"notes": ["Within 1.5 eV of the Fermi level the density of states, per eV and atom and averaged over about 0.1 eV, is highest (0.41) at −1.30 eV. Within 1.5 eV of the Fermi level it is lowest (0.35) at +0.20 eV.", "The remaining notes are on the crystal's structure and ground state.", "The crystal's relaxation moved far from the starting structure."]}, "run_times": {"this_property": ["Our DFT code, r²SCAN single point with density of states (11 atoms, 243 k-points, 1,445-point k-mesh for the density of states): 17 s on 16 vCPUs (AMD EPYC)."]}}